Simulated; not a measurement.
{"formula": "FeTe", "space_group": "P4/nmm", "property": "relaxed structure and ground state", "method": {"name": "PBE+D3", "program": "dft", "in_general": "The crystal is relaxed with density functional theory in a plane-wave PAW code, using PBE+D3, with spin. That is PBE, a GGA functional, with the D3(BJ) correction for dispersion forces. DFT starts from a learned potential's guess (PET-MAD or PET-OMat) where that lies near the starting structure, and from the starting structure too where the guess goes far. A few collinear magnetic orders are tried wherever a moment survives, and the relaxation keeps the starting symmetry unless such an order lowers it. All this is at 0 K, for perfectly ordered crystals, without zero-point energy, spin–orbit coupling or a Hubbard U.", "caveats": ["The ground state's runs didn't search the filling of the open d or f shell, so a state of lower energy, perhaps with a gap, may have been missed.", "Real crystals have extra Fe between the layers, as in Fe₁.₀₅Te. It is left out here."]}, "values": {"volume_Å3_per_atom": 20.43, "density_g_per_cm3": 7.45, "formation_energy_eV_per_atom": -0.051, "band_gap_eV": 0.0, "magnetic_order": "ferromagnetic", "net_spin_moment_μB_per_formula_unit": 1.98, "largest_atomic_spin_moment_μB": 2.01}, "structure": {"origin_choice": 2, "cell": {"a": 3.603, "c": 6.296}, "sites": [["Fe", "2a", 0.75, 0.25, 0], ["Te", "2c", 0.25, 0.25, 0.2905]], "relaxed_in": "PBE+D3", "starting_structure": "a calculated one from the Materials Project", "before_relaxation": {"space_group": "P4/nmm", "origin_choice": 2, "cell": {"a": 3.656, "c": 6.515}, "sites": [["Fe", "2a", 0.75, 0.25, 0], ["Te", "2c", 0.25, 0.25, 0.2797]]}}, "notes_on_the_results": {"notes": ["Relaxed FeTe: space group P4/nmm, 4 atoms in the primitive cell, 20.43 Å³ per atom, 7.45 g/cm³", "Neighbours: Fe has 4 Fe at 2.55 Å and 4 Te at 2.57 Å. Te has 4 Fe at 2.57 Å.", "The strongest bonds, judged by their lengths, form layers, and the shortest contact between those is Te–Te at 3.67 Å.", "Formation energy: −0.051 eV per atom, from ferromagnetic bcc Fe (space group Im-3m) and trigonal Te (space group P3_121).", "Magnetism: ferromagnetic, with a net moment of 1.98 μB per formula unit (μ₀M = 0.564 T). The moments within atomic spheres, whose radii are about 0.4 of each atom's shortest bond and so grow with it, are Fe 2.01, Te −0.05 μB.", "This is the lowest state found from 17 collinear starts. On the structure relaxed from parallel spins, rougher runs with fewer k-points give the states these energies in meV per Fe, by the share of Fe–Fe pairs that are opposed: parallel, 0; none at 2.54 Å and half at 6.33 Å, +15.9; none at 2.54 Å and all at 6.33 Å, +38; half at 2.54 Å and all at 6.33 Å, +51; all at 2.54 Å and all at 6.33 Å, +205. With each relaxed and with the full k-points, the best other state lies 7.4 meV per Fe higher. The best other state turns over less often than the simplest orders do, as with two layers up and two down, or unevenly, as with one spin in four. The lowest of those simplest orders lies at +44 meV per Fe with the full k-points. The list leaves out further states, from +62 up.", "Band gap (PBE+D3): none, so it is a metal. The density of states at the Fermi level, averaged over about 0.1 eV, is 0.62 per eV per atom. Its spin polarisation is 34%, in favour of the majority spin."]}, "run_times": {"this_calculation": ["PBE+D3 single point, 23 runs: from 3 s (4 atoms, 100 k-points, spin-polarised) to 14 s (16 atoms, 98 k-points, spin-polarised, light settings) on 4 vCPUs, summing to 2.5 min.", "PBE+D3 relaxation, 4 runs (4 atoms): from 6 s (490 k-points, 6 steps) to 12 s (432 k-points, spin-polarised, 8 steps) on 4 vCPUs (AMD EPYC), summing to 34 s.", "PBE+D3 relaxation, 11 runs (spin-polarised): from 9 s (8 atoms, 270 k-points, 7 steps) to 57 s (8 atoms, 512 k-points, 5 steps) on 16 vCPUs, summing to 4.0 min.", "PBE+D3 single point with band energies (4 atoms, 2,700 k-points, bands at 242 k-points, spin-polarised): 16 s on 4 vCPUs (AMD EPYC).", "s-dftd3, D3 dispersion energies at several volumes (4 atoms): 2 s on 4 vCPUs (AMD EPYC).", "Together these used 77 vCPU-minutes."]}}